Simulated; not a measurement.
{"formula": "ZrTi5Co4", "space_group": "P4/mmm", "property": "optical response and colour of a metal", "method": {"name": "r²SCAN", "program": "dft", "known_error": "In our tests on 21 metals, its reflectance near 633 nm missed the measured one by 4 percentage points in the median, but by 19 to 28 in copper, TiN and AuAl₂, and in an earlier test by 38 in VN."}, "notes": ["The spectrum is that of independent particles, without local fields or spin–orbit coupling. The free electrons' damping isn't calculated, but taken as 0.1 eV. The transitions between bands are smeared by 0.1 eV, and their lifetimes, which would smooth peaks and dips, are left out.", "A reflectance is a flat surface's at normal incidence, and the colour is that of its mirror reflection in daylight. They and ε are means over polarisations. The film is free-standing and has that mean ε, and the sunlight is AM1.5G. The sphere is far smaller than the wavelength, and a value for a range is a mean over photon energy. The dip is the lowest clear local minimum from 390 to 750 nm, and its place is only rough.", "These are the figures of the magnetic order that is given, and can change much with that order. The plasma energy and colour can be far off if the moments are false.", "The lowest plasmon is taken as the first energy at which ε₁ rises through zero with an ε₂ under 2, or under 5 if that zero is sharp. The strongest peak of energy loss can lie far higher. Over 8 eV ε₁ often grazes zero, so the plasmon can be many eV wide, and another zero could have counted. Its energy hasn't been tested against measurement.", "The remaining notes are on the crystal's structure and ground state.", "r²SCAN puts the magnetic metals Cr, Fe and Co too low in energy beside many of their compounds, so one that has been made can seem unstable, most of all where that element is among its competing phases.", "r²SCAN can give a metal moments that are too large, or that the real one lacks, and can choose the wrong order."], "caution": "The crystal's structure or ground state is in some doubt; see the notes after the results.", "structure": {"cell": {"a": 3.006, "c": 16.189}, "sites": [["Zr", "1a", 0, 0, 0], ["Ti", "1d", 0.5, 0.5, 0.5], ["Ti", "2h", 0.5, 0.5, 0.1326], ["Ti", "2h", 0.5, 0.5, 0.3162], ["Co", "2g", 0, 0, 0.2249], ["Co", "2g", 0, 0, 0.4081]], "relaxed_in": "r²SCAN", "starting_structure": "a calculated one from the Alexandria database"}, "values": {"unscreened_plasma_energy_of_free_electrons_eV": 3.52, "least_unscreened_plasma_energy_over_polarisations_eV": 2.82, "polarisation_of_plasmon_and_onset": "across c", "lowest_plasmon_eV": 16.04, "interband_onset_eV": null, "reflectance_percent": {"450 nm": 54, "550 nm": 51, "633 nm": 50, "650 nm": 51}, "permittivity_at_633_nm": {"ε1": 7.2, "ε2": 21}, "dip_in_reflectance": {"wavelength_nm": 610, "reflectance_percent": 50}, "interband_ε2": {"0.5 eV": 72, "0.75 eV": 44, "1 eV": 23, "1.25 eV": 22, "1.5 eV": 22, "2 eV": 21, "3 eV": 25, "5 eV": 8.8}, "colour_CIELAB": {"L*": 76, "a*": 1, "b*": -3, "C*": 3}, "sunlight_absorbed_by_an_opaque_piece_percent": 44, "daylight_through_a_10_nm_film_percent": 21, "width_of_hyperbolic_range_eV": 0.0, "absorption_of_a_small_sphere_in_water_um2_per_um3": {"400 to 700 nm": 9.7, "700 to 1350 nm": 5.6}, "mean_interband_ε2_from_800_to_2500_nm": 33}, "ground_state": {"method": "r²SCAN", "program": "dft", "energy_above_hull_meV_per_atom": 28, "magnetic_order": "ferromagnetic", "kind_of_order_is_decided_in_this_method": false}, "notes_on_the_results": {"notes": ["The free electrons' plasma energy is 3.52 eV (3.8 across c and 2.8 along c). The plasmon is given for light polarised across c, where the crystal conducts best. That polarisation's ε₁ first rises through zero at 1.14 eV, but with an ε₂ of 20 that is too damped to count as a plasmon. The lowest zero that is sharp, or has little loss, is the plasmon at 16.04 eV.", "For light polarised across c, the ε₂ of the transitions between bands is already over 1 at 0.3 eV, the lowest energy that is looked at, so no onset is given. A clear window, in which it stays under 1 just above the plasmon, is looked for only where the plasmon lies under 5 eV.", "The absorption of a small sphere of it in water has no strong, clear peak between 0.5 and 5 eV, but rises to 57 μm² per μm³ by 5 eV. The sphere's plasmon needs ε₁ near −3.5 and a small ε₂.", "From 3.07 eV to 3.25 eV, ε₁ is negative for one polarisation and positive for another. But to count as hyperbolic it has to be larger in size than ε₂ in both, and no such range is 0.05 eV wide. Within that stretch it comes nearest at 3.13 eV, where ε is −2.2 + 26i across c and 1.7 + 21i along c.", "The remaining notes are on the crystal's structure and ground state.", "The magnetic order is undecided, since the lowest states are too close to rank with confidence."]}, "run_times": {"this_property": ["r²SCAN single point with independent-particle optics (10 atoms, 576 k-points, 288-point k-mesh for the optics, 172 bands, k·p interpolation between the k-points, spin-polarised): 4.0 min on 4 vCPUs (AMD EPYC)."]}}